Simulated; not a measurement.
{"formula": "CsLiNp2Te4", "space_group": "Cmcm", "property": "Mössbauer parameters", "of": {"nucleus": "237Np"}, "method": {"name": "r²SCAN+rVV10", "program": "dft", "known_error": "In our tests its isomer shifts missed 6 measured ones by 6 mm/s on average, of a range of 92."}, "notes": ["The parameters are for atoms at rest. They are calculated with harder PAW data than usual. Velocities are for the γ ray of 59.54 keV. The coupling is eQVzz, for the ground level's tabulated quadrupole moment Q of +3886 mb (Stone, IAEA, INDC(NDS)-0833, 2021).", "The isomer shift is against NpAl₂, from the density at the nucleus by a straight line that is fitted to the measured shifts of 6 sites. So few sites, of which only one is in a metal, make the known error itself unsure. The one of Np(VI) was missed by 16 mm/s when it was left out of the fit. We haven't compared this nucleus's calculated couplings with measured ones.", "Spin–orbit coupling is left out, which can move the gradients at and beside Np and Te. In our tests it moved some heavy elements' by next to nothing, and Bi's in Bi₂Se₃ by over half.", "The gradients are those of the magnetic state, whose order, uneven filling of the orbitals or slight distortion can give a site a gradient or an asymmetry that the structure's symmetry forbids.", "The remaining notes are on the crystal's structure and ground state.", "A partly filled 5f shell has several states in r²SCAN, and a calculation can end in one that is up to 0.1 eV per atom above the lowest, with another gap and another ranking of the magnetic orders.", "The ground state's moments on neptunium are the spins alone, without the orbital moments that spin–orbit coupling brings. The real moments on neptunium, and their order, may be quite different, or they may vanish.", "Spin–orbit coupling, which is left out, splits the 5f bands of neptunium, and may change the band gap markedly.", "With moments on an open 5f shell, the gap in r²SCAN+rVV10 was typically one to two thirds of HSE06's in our tests, both without spin–orbit coupling, which may narrow them.", "r²SCAN+rVV10 can choose the wrong magnetic order, or give one to a crystal that really has none."], "caution": "The crystal's structure or ground state is in some doubt; see the notes after the results.", "structure": {"cell": {"a": 4.61, "b": 15.512, "c": 15.969}, "sites": [["Cs", "4c", 0, 0.1093, 0.25], ["Li", "4c", 0, 0.8321, 0.25], ["Np", "8f", 0, 0.367, 0.0607], ["Te", "4a", 0, 0, 0], ["Te", "4c", 0, 0.4233, 0.25], ["Te", "8f", 0, 0.2626, 0.6077]], "relaxed_in": "r²SCAN+rVV10", "starting_structure": "a calculated one from the Alexandria database"}, "values": {"sites": {"Np": {"isomer_shift_mm_per_s": 26, "quadrupole_coupling_mm_per_s": null}}}, "ground_state": {"method": "r²SCAN+rVV10", "program": "dft", "energy_above_hull_meV_per_atom": 0, "magnetic_order": "antiferromagnetic", "kind_of_order_is_decided_in_this_method": false}, "notes_on_the_results": {"notes": ["At Np the calculation gives a quadrupole coupling eQVzz of −5.82 mm/s, from Vzz = −2.97 towards a neighbouring Te and η = 0.70, with Vzz in 10²¹ V/m².", "No quadrupole coupling is given as a value, since the f shell may be partly filled, and this calculation can't be relied on for which of its orbitals are filled.", "No hyperfine field is given, since at Np it usually comes mostly from the 5f electrons' orbital moment, which needs spin–orbit coupling.", "The remaining notes are on the crystal's structure and ground state.", "The magnetic order is undecided, since the states that were compared may fill their orbitals differently."]}, "run_times": {"this_property": ["r²SCAN+rVV10 single point with electric field gradients, with its SCF unconverged (32 atoms, 40 k-points, spin-polarised, 800 eV cutoff): 26 min on 32 vCPUs (Intel Xeon).", "r²SCAN+rVV10 single point with electric field gradients (32 atoms, 40 k-points, spin-polarised, 800 eV cutoff): 19 min on 32 vCPUs (Intel Xeon).", "Together these used 24 vCPU-hours."]}}